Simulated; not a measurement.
{"formula": "MgGe2Se3", "space_group": "Immm", "property": "refractive index and optical absorption", "method": {"name": "r²SCAN by independent particles, moved to HSE06's gap, without excitons, local fields, phonons or spin–orbit coupling", "program": "dft", "known_error": "In our tests on 54 crystals with direct gaps over 1.2 eV, it missed the refractive index measured below the gap by 3% on average, while Abbe numbers were about a quarter too high, and absorption near the edge was often only half the measured."}, "notes": ["Coordinates of k are in the reciprocal axes of the conventional cell."], "values": {"refractive_index_at_long_wavelengths": 4.48, "electronic_permittivity": 20.0, "refractive_index_at_589_nm": 5.11, "refractive_index_at_589_nm_by_polarisation": {"along a": 5.28, "along b": 5.29, "along c": 5.2}, "birefringence_at_long_wavelengths": 1.034, "birefringence_at_589_nm": 0.094, "abbe_number": null, "onset_of_direct_absorption_at_1_per_μm_eV": 1.08, "onset_above_band_gap_eV": 0.17, "onset_of_direct_absorption_at_10_per_μm_eV": 1.51, "direct_absorption_at_589_nm_per_μm": 49, "efficiency_of_an_ideal_solar_cell_0.5_μm_thick_by_direct_absorption_percent": 25.2}, "structure": {"cell": {"a": 3.962, "b": 5.588, "c": 11.849}, "sites": [["Mg", "2a", 0, 0, 0], ["Ge", "4i", 0, 0, 0.335], ["Se", "2d", 0.5, 0, 0.5], ["Se", "4j", 0.5, 0, 0.1613]], "relaxed_in": "r²SCAN", "starting_structure": "a calculated one from the Alexandria database"}, "ground_state": {"method": "r²SCAN", "program": "dft", "energy_above_hull_meV_per_atom": 106, "magnetic_order": "none"}, "notes_on_the_results": {"notes": ["Every transition is moved up by 0.27 eV, which makes the least direct gap 1.08 eV, as in HSE06. The band gap in HSE06 is 0.91 eV, and without phonons nothing is absorbed between the two.", "The transition across r²SCAN's least direct gap, at a point near k = (0, 0.57, 0.05), is allowed: its Kane energy 2|p|²/m is 4.71 eV, as a mean over polarisations (0.00 along a, 14 along b and 0.22 along c).", "Some polarisation reaches 1 per μm at 1.08 eV, and at 1.53 eV all of them do, a spread of 0.45 eV. By axis, it is first reached at 1.53 eV along a, 1.08 eV along b and 1.24 eV along c.", "Up to 8 eV, the mean ε₂, smoothed, has a peak of 28 at 2.9 eV.", "Light of 589 nm lies above the direct gap, so the index there is the real part of a complex one, which we haven't tested and which can change fast with the wavelength. The mean index doesn't rise from 656 nm to 486, where it is 5.42 and 4.48, so it has no Abbe number.", "Sunlight (AM1.5G) offers 52.1 mA/cm² above the band gap of 0.91 eV, of which a film 500 nm thick on a mirror, with no reflection at its front, absorbs 44.3 by direct transitions. With only the radiative loss of a perfect absorber with that gap, a film's efficiency would be 25.2%.", "The onsets share the error of HSE06's gap. In our tests on 27 semiconductors to which it gave under 1 eV, HSE06 missed the measured gap by 0.2 eV on average.", "The remaining notes are on the crystal's structure and ground state.", "At its size, the gap in r²SCAN is typically 20 to 40% too narrow, by our tests, and can be under half the real one."]}, "run_times": {"this_property": ["HSE06 single point with band energies (6 atoms, 135 k-points, bands at 11 k-points): 28 s on 16 vCPUs (AMD EPYC).", "r²SCAN single point with independent-particle optics, 2 runs (6 atoms, 243 k-points): 11 s (1 k-point for the optics, 10 empty bands) and 2.8 min (26 empty bands) on 4 vCPUs (AMD EPYC).", "Together these used 19 vCPU-minutes."]}}